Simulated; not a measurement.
{"formula": "NaAlP2O7", "space_group": "P2_1/c", "property": "Seebeck coefficient against doping and temperature", "of": {"carriers": "holes"}, "method": {"name": "Boltzmann equation at a constant relaxation time, on r²SCAN's bands with spin–orbit coupling", "program": "The DFT code and BoltzTraP2 26.3.1", "known_error": "In our only tests with gaps over 1 eV in r²SCAN, on three oxides and TiCoSb, whose gaps reach 2.2 eV, it fell short of all 14 measured coefficients, typically by a third. Our checks add no k-points between the lines that a note describes, so a value can occasionally be off by several times what they show, above all where many bands cross near an edge, as in a supercell."}, "notes": ["Each mass is that of one parabolic band with as many holes and the same conductivity or Seebeck coefficient.", "The values without an axis are for grains of all orientations side by side. In so low a symmetry the axes are the conductivity's principal ones, which are found anew at each doping and temperature.", "While one sign of carrier conducts, the coefficient depends on how the relaxation time changes with energy, and not on its length. The second set of values has scattering in proportion to the density of states, which in doped crystals missed measurements by more, nearly always falling short, and sometimes had the wrong sign.", "The highest power factor is sought among the dopings of 10¹⁷ to 10²¹ per cm³ that give the coefficient the carriers' own sign, and leave the Fermi level within 0.5 eV of the gap.", "Doping only moves the Fermi level in the static crystal's bands, which is crude at 10²¹ per cm³. Phonon drag and polarons are left out, and whether the crystal can be so doped or so heated isn't calculated.", "The remaining notes are on the crystal's structure and ground state.", "The gap in r²SCAN is typically 20 to 30% too narrow, by our tests."], "structure": {"cell": {"a": 7.209, "b": 7.679, "c": 9.326, "beta": 111.75}, "sites": [["Na", "4e", 0.2091, 0.0248, 0.2033], ["Al", "4e", 0.2395, 0.0098, 0.7529], ["P", "4e", 0.1708, 0.7925, 0.4546], ["P", "4e", 0.4267, 0.2454, 0.0479], ["O", "4e", 0.0242, 0.5837, 0.8444], ["O", "4e", 0.1426, 0.6037, 0.3993], ["O", "4e", 0.1876, 0.6947, 0.1209], ["O", "4e", 0.3067, 0.2095, 0.8794], ["O", "4e", 0.3134, 0.136, 0.6136], ["O", "4e", 0.3779, 0.6453, 0.9411], ["O", "4e", 0.5002, 0.5814, 0.3559]], "relaxed_in": "r²SCAN", "starting_structure": "a measured one from the Crystallography Open Database"}, "values": {"net_doping_per_cm3": [1e+18, 1e+19, 1e+20, 1e+21], "seebeck_coefficient_microvolt_per_K": {"300 K": [684, 486, 289, 106], "600 K": [748, 550, 352, 156], "900 K": [780, 582, 384, 185]}, "seebeck_coefficient_with_scattering_by_density_of_states_microvolt_per_K": {"300 K": [648, 450, 254, 78], "600 K": [715, 517, 319, 124], "900 K": [751, 552, 354, 156]}, "seebeck_coefficient_by_axis_microvolt_per_K": {"best conducting": {"300 K": [682, 483, 287, 101], "600 K": [740, 542, 343, 145], "900 K": [769, 571, 372, 173]}, "second": {"300 K": [693, 494, 298, 117], "600 K": [758, 560, 362, 165], "900 K": [789, 590, 392, 193]}, "third": {"300 K": [678, 480, 282, 104], "600 K": [775, 576, 379, 197], "900 K": [818, 620, 422, 227]}}, "conductivity_over_relaxation_time_1e18_per_ohm_m_s": {"300 K": [0.0073, 0.073, 0.72, 6.5], "600 K": [0.0059, 0.058, 0.58, 5.2], "900 K": [0.0045, 0.045, 0.45, 4.1]}, "conductivity_over_relaxation_time_by_axis_1e18_per_ohm_m_s": {"best conducting": {"300 K": [0.015, 0.15, 1.4, 13], "600 K": [0.011, 0.11, 1.1, 9.7], "900 K": [0.0083, 0.083, 0.82, 7.2]}, "second": {"300 K": [0.0052, 0.052, 0.52, 5.0], "600 K": [0.0045, 0.045, 0.45, 4.2], "900 K": [0.0036, 0.036, 0.36, 3.3]}, "third": {"300 K": [0.0021, 0.021, 0.21, 1.7], "600 K": [0.0018, 0.018, 0.18, 1.7], "900 K": [0.0016, 0.016, 0.16, 1.6]}}, "fermi_level_below_the_valence_band_top_eV": {"300 K": [-0.15, -0.09, -0.02, 0.06], "600 K": [-0.35, -0.23, -0.1, 0.03], "900 K": [-0.57, -0.39, -0.21, -0.01]}, "conductivity_mass_in_electron_masses": {"300 K": [3.9, 3.9, 3.9, 4.3], "600 K": [4.8, 4.8, 4.9, 5.4], "900 K": [6.2, 6.2, 6.3, 7.0]}, "seebeck_mass_in_electron_masses": {"300 K": [4.4, 4.4, 4.3, 3.8], "600 K": [3.6, 3.6, 3.6, 3.2], "900 K": [3.1, 3.1, 3.0, 2.8]}, "highest_power_factor_over_relaxation_time_1e10_W_per_m_K2_s": {"300 K": 8.6, "600 K": 13, "900 K": 14}, "doping_at_that_power_factor_per_cm3": {"300 K": 4e+20, "600 K": 7e+20, "900 K": 9e+20}, "seebeck_coefficient_at_that_power_factor_microvolt_per_K": {"300 K": 166, "600 K": 185, "900 K": 192}, "gap_of_these_bands_eV": 6.3}, "ground_state": {"method": "r²SCAN", "program": "dft", "energy_above_hull_meV_per_atom": 0, "magnetic_order": "none"}, "notes_on_the_results": {"notes": ["The bands have a gap of 6.30 eV, against a gap of 6.30 eV without spin–orbit coupling.", "Within 0.3 eV of their top, the valence bands have maxima at Γ (one valley), at the zone-boundary point k = (0.5, 0, 0) (one valley, 0.14 eV lower) and at a point near k = (0.38, 0.13, −0.65) (2 valleys, 0.25 eV lower). Here k is in the reciprocal axes of the conventional cell. Valleys with a barrier of under 15 meV between them count as one. Where two bands cross, the interpolation can make the crossing look like a valley.", "The sums count the calculated bands' states within 1.2 eV of the band edges, with BoltzTraP2's limit on the Fermi function's argument (fd._FD_XMAX) set to 60. For the second set, our script finds the mean squared velocity at each energy in bins of 0.005 meV, on up to eight randomly shifted k-meshes.", "BoltzTraP2 interpolated the bands from 764 k-points that symmetry leaves distinct, and misses further points near the edges by about 1 meV. The crystal's lattice planes lie up to 8.7 Å apart, so each k-point near a band edge was put on a line of 16 across the zone, at right angles to those planes. As a check, the sums were repeated with lines of half as many, and with a Fourier series that is smoother from one line to the next, each time with other random shifts. That changes the given tables of Seebeck coefficients and conductivities by 2% or less, with a coefficient's size taken as at least 86 μV/K and at most 500."]}, "run_times": {"this_property": ["r²SCAN+SOC single point with band energies, 3 runs (44 atoms, 24 k-points): from 26 s (bands at 28 k-points) to 2.0 min (bands at 80 k-points) on 16 vCPUs, summing to 3.4 min.", "r²SCAN+SOC single point with band energies, 5 runs (44 atoms, 24 k-points): from 4.9 min to 11 min (both of those: bands at 131 k-points) on 16 vCPUs (Intel Xeon), summing to 36 min.", "BoltzTraP2, band interpolation and Boltzmann transport, 3 runs (44 atoms, 18 bands): from 25 s (385 irreducible k-points) to 32 s (764 irreducible k-points) on 4 vCPUs (AMD EPYC), summing to 87 s.", "BoltzTraP2, band interpolation and search for valleys (44 atoms, 18 bands, 116 irreducible k-points): 2 s on 4 vCPUs (Intel Xeon).", "Together these used 11 vCPU-hours."]}}